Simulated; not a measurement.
{"formula": "SrAl2Te4", "space_group": "P4/nbm", "property": "electronic permittivity and Born charges", "method": {"name": "HSE06 perturbation theory, with the ions held, on the structure from r²SCAN+rVV10", "program": "dft", "known_error": "In our tests of HSE06 on 19 crystals without moments, the electronic permittivity was typically 2% from the measured one, and at worst 35% too low."}, "notes": ["The indices and the reflectance, at normal incidence, hold well below the gap and above the vibrations, and the polarisability is by Clausius and Mossotti's relation. A single permittivity is a mean over directions, and the single index and the reflectance follow from the mean electronic permittivity. The principal indices are listed lowest first, and the birefringence is their spread.", "Tensors have x along a and y in the plane of a and b, and a Born tensor is that of the atom at its site's listed position, with a row for each direction of the field. An element's sites are numbered in the structure's order.", "The structure's stability wasn't tested in HSE06.", "The values leave out spin–orbit coupling.", "The remaining notes are on the crystal's structure and ground state.", "The gap in r²SCAN+rVV10 is typically 20 to 30% too narrow, by our tests.", "With spin–orbit coupling a gap in r²SCAN+rVV10 is usually too narrow, so it needn't be nearer the real one than the gap without."], "values": {"electronic_permittivity": 6.51, "refractive_index": 2.55, "principal_refractive_indices": [2.462, 2.462, 2.725], "birefringence": 0.263, "reflectance_below_the_gap": 0.191, "electronic_polarisability_Å3_per_formula_unit": 35.7, "electronic_permittivity_tensor": [[6.06, 0, 0], [0, 6.06, 0], [0, 0, 7.42]], "born_charges_e": [{"site": "Sr", "mean": 2.58, "tensor": [[2.95, 0, 0], [0, 2.95, 0], [0, 0, 1.82]]}, {"site": "Al1", "mean": 2.27, "tensor": [[2.02, 0, 0], [0, 2.02, 0], [0, 0, 2.77]]}, {"site": "Al2", "mean": 2.68, "tensor": [[2.07, 0, 0], [0, 2.07, 0], [0, 0, 3.91]]}, {"site": "Te", "mean": -1.88, "tensor": [[-1.76, 0.22, -0.22], [0.22, -1.76, 0.22], [-0.19, 0.19, -2.13]]}]}, "structure": {"origin_choice": 2, "cell": {"a": 8.291, "c": 6.71}, "sites": [["Sr", "2a", 0.25, 0.25, 0], ["Al", "2c", 0.75, 0.25, 0], ["Al", "2d", 0.75, 0.25, 0.5], ["Te", "8m", 0.077, 0.923, 0.2495]], "relaxed_in": "r²SCAN+rVV10", "starting_structure": "a guess, made by putting other elements into another crystal's structure, and relaxing or resizing it with learned potentials"}, "ground_state": {"method": "r²SCAN+rVV10", "program": "dft", "energy_above_hull_meV_per_atom": 0, "magnetic_order": "none"}, "run_times": {"this_property": ["HSE06 single point (14 atoms, 3×3×3 k-mesh): 31 s on 16 vCPUs (AMD EPYC).", "HSE06 DFPT permittivity and Born charges with their ground state (14 atoms, 3×3×3 k-mesh, further k-points of its own for the field's response): 73 s on 32 vCPUs (AMD EPYC).", "Together these used 47 vCPU-minutes."]}}